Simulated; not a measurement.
{"formula": "AsS2", "space_group": "C2/m", "property": "orbital make-up of the electronic states", "method": {"name": "r²SCAN+rVV10, with Löwdin's projections of the states", "program": "our DFT code", "known_error": "In our tests on 61 crystals, our DFT code and VASP agreed within 0.05 eV on a centre and 1 point on a share nine times in ten, but another choice of orbitals often changes a share by 10 to 60% of itself, and typically moves a centre by 0.1 eV, or by 0.3 for an early metal's d and 0.7 for a metal's p."}, "notes": ["Our DFT code projects the states on free atoms' orbitals, made orthogonal by Löwdin's method, and our own script averages over energy, so counts and shares are approximate.", "A shell's centre is the mean energy of the middle 80% of its filled states, over all its element's atoms, and its marks are the means around their 10% and 90% points. Its count includes its share of the bonds, so a formally empty shell has one too.", "Energies are from the valence-band top, and states are counted down to −17 eV. A shell may have gaps between its marks, so its centre is a mean and needn't be a level. Weight in a distant band can pull a mark far out, and the centre too.", "The shares of the highest filled and the lowest empty state are means over any states that are degenerate with them. Those within 0.3 eV can differ, since a flatter band nearby can outweigh that state.", "The rest of the states lies in shells that aren't named, such as most elements' outer s, or in no orbital, as between the atoms.", "The remaining notes are on the crystal's structure and ground state.", "The gap in r²SCAN+rVV10 is typically 20 to 30% too narrow, by our tests."], "values": {"filled_shells": {"As 4s": {"electrons_per_atom": 1.9, "centre_eV": -10.33, "lower_mark_eV": -15.4, "upper_mark_eV": -2.3}, "As 4p": {"electrons_per_atom": 2.6, "centre_eV": null, "lower_mark_eV": null, "upper_mark_eV": -1.9}, "S 3p": {"electrons_per_atom": 4.3, "centre_eV": -3.5, "lower_mark_eV": -7.9, "upper_mark_eV": -1.0}}, "shares_within_0.3_eV_of_the_valence_band_top_percent": {"S 3p": 84, "As 4s": 8, "As 4p": 6, "the rest": 3}, "shares_within_0.3_eV_of_the_conduction_band_bottom_percent": {"As 4p": 56, "S 3p": 29, "As 4s": 2, "the rest": 14}, "shares_of_the_highest_filled_state_percent": {"S 3p": 86, "As 4s": 7, "As 4p": 5, "the rest": 2}, "shares_of_the_lowest_empty_state_percent": {"As 4p": 55, "S 3p": 29, "As 4s": 2, "the rest": 14}}, "structure": {"cell": {"a": 14.67, "b": 3.686, "c": 11.421, "beta": 123.25}, "sites": [["As", "4i", 0.1286, 0, 0.4382], ["As", "4i", 0.1812, 0, 0.0598], ["S", "4i", 0.1718, 0, 0.8567], ["S", "4i", 0.2917, 0, 0.643], ["S", "4i", 0.4161, 0, 0.4415], ["S", "4i", 0.4691, 0, 0.0624]], "relaxed_in": "r²SCAN+rVV10", "starting_structure": "a guess, made by putting other elements into another crystal's structure, and relaxing or resizing it with learned potentials"}, "ground_state": {"method": "r²SCAN+rVV10", "program": "our DFT code", "energy_above_hull_meV_per_atom": 59, "magnetic_order": "none"}, "notes_on_the_results": {"notes": ["Part of As 4p lies far down, among the s bands, which pull its lower mark down to −12.5 eV, and can pull its centre too, which comes out at −4.99 eV, so neither is given as a value.", "The remaining notes are on the crystal's structure and ground state.", "Another structure of this formula, one from OQMD in space group C2, lies 44 meV per atom below the crystal.", "Another structure of this formula, one from the Materials Project in space group P2_1, whose strongest bonds, judged by their lengths, form chains, lies 41 meV per atom below the crystal."]}, "run_times": {"this_property": ["Our DFT code, r²SCAN+rVV10 single point with density of states (12 atoms, 7×7×7 k-mesh, 16×16×16 k-mesh for the density of states): 50 s on 16 vCPUs (AMD EPYC)."]}}